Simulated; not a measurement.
{"formula": "Na3PaF8", "space_group": "Pm-3m", "property": "effective masses", "method": {"name": "r²SCAN without spin–orbit coupling or phonons, as the bare bands' conductivity masses, averaged over each edge's carriers at 300 K", "program": "The DFT code and BoltzTraP2 26.3.1"}, "notes": ["The distance to the next band is the least at one k-point, among the states within 0.1 eV of the edge.", "Values are capped at 50 mₑ. A heavier mass is only rough, and the interpolation's noise can make it far too light.", "In reality an actinide's 5f bands are much changed by spin–orbit coupling and by correlation, which are left out, so the figures for any edge that is made of them are only a rough guide.", "The remaining notes are on the crystal's structure and ground state.", "Few compounds of Pa have been made, so a missing competing phase is likelier than usual.", "Where empty 5f levels set the gap, that in r²SCAN can be far narrower than a hybrid functional's, and we haven't tested it against measurement.", "With spin–orbit coupling a gap in r²SCAN is usually too narrow, so it needn't be nearer the real one than the gap without."], "caution": "Some of these results are doubtful; see the notes after them.", "structure": {"cell": {"a": 5.419}, "sites": [["Na", "3c", 0, 0.5, 0.5], ["Pa", "1a", 0, 0, 0], ["F", "8g", 0.2352, 0.2352, 0.2352]], "relaxed_in": "r²SCAN", "starting_structure": "a calculated one from the Alexandria database"}, "values": {"electron_mass_mₑ": 43, "electron_density_of_states_mass_mₑ": "over 50", "conduction_bottom_at": "X", "distance_to_the_next_conduction_band_eV": 0.0, "hole_mass_mₑ": 3.8, "hole_density_of_states_mass_mₑ": 7.3, "effective_density_of_valence_states_at_300_K_per_cm3": 4.9e+20, "valence_top_at": "Γ", "distance_to_the_next_valence_band_eV": 0.0}, "ground_state": {"method": "r²SCAN", "program": "dft", "energy_above_hull_meV_per_atom": 0, "magnetic_order": "none"}, "notes_on_the_results": {"notes": ["Electrons, whose edge lies at X: 43.1 mₑ in all directions. Their density-of-states mass, with all bands and valleys, is 52 mₑ. At the edge's own wavevector, the next band lies 0.01 eV higher. Among the states within 0.1 eV of the edge, that vertical distance falls to zero.", "Two bands meet at the valence top, to within 5 meV."], "on_the_method": {"known_error": "We have no test on bands as narrow as its electrons' and holes', whose masses depend strongly on the functional, and whose real carriers often hop as small polarons."}}, "run_times": {"this_property": ["r²SCAN single point with band energies, 3 runs (12 atoms, 54 k-points): from 7 s (bands at 23 k-points) to 12 s (bands at 121 k-points) on 4 vCPUs (Intel Xeon), summing to 27 s.", "r²SCAN single point with band energies, 2 runs (12 atoms, 54 k-points, bands at 320 k-points): 13 to 15 s each on 16 vCPUs (Intel Xeon).", "BoltzTraP2, band interpolation and Boltzmann transport (12 atoms, 11 bands, 140 irreducible k-points): 11 s on 4 vCPUs (Intel Xeon).", "Together these used 10 vCPU-minutes."]}}